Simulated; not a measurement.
{"formula": "Y6Si2Se3S", "space_group": "C2/m", "property": "plasma frequency and Fermi velocity", "method": {"name": "r²SCAN", "program": "The DFT code and BoltzTraP2 26.3.1", "known_error": "In our tests on 28 metals, its plasma frequencies missed the measured ones by 13% in the median and were mostly too high, most of all in the magnets Fe and FeSn, at 1.7 and 2.6 times the measured."}, "notes": ["BoltzTraP2 interpolated the bands from 1453 irreducible k-points. The sums over the Fermi surface are at 300 K, without spin–orbit coupling. The plasma frequency is Drude's, unscreened. All electrons are taken to have one mean free path λ, which isn't calculated. Correlations that make electrons heavier are left out."], "values": {"plasma_frequency_eV": 3.84, "rms_fermi_velocity_1e5_m_per_s": 6.91, "resistivity_times_mean_free_path_1e-16_ohm_m2": 23.7, "lowest_plasma_frequency_eV": 3.54, "highest_plasma_frequency_eV": 4.05, "resistivity_times_mean_free_path_along_best_axis_1e-16_ohm_m2": 21.4, "resistivity_times_mean_free_path_along_worst_axis_1e-16_ohm_m2": 26.8}, "structure": {"cell": {"a": 17.843, "b": 4.069, "c": 8.199, "beta": 103.87}, "sites": [["Y", "4i", 0.1648, 0, 0.5951], ["Y", "4i", 0.1695, 0, 0.0752], ["Y", "4i", 0.4939, 0, 0.2547], ["Si", "4i", 0.3342, 0, 0.1688], ["Se", "2a", 0, 0, 0], ["Se", "4i", 0.3358, 0, 0.6647], ["S", "2c", 0, 0, 0.5]], "relaxed_in": "r²SCAN", "starting_structure": "a calculated one from the Alexandria database"}, "ground_state": {"method": "r²SCAN", "program": "dft", "energy_above_hull_meV_per_atom": 18, "magnetic_order": "none"}, "notes_on_the_results": {"notes": ["The plasma frequency is 4.05 eV along b, 3.92 at 16° from [101] and 3.54 at 26° from [10−1], with a root mean square of 3.84. On their own k-mesh, these sums have 0.29 states per eV and atom at the Fermi level.", "The resistivity times λ is 21.4 × 10⁻¹⁶ Ω m² along b, 23.3 at 26° from [101] and 26.8 at 16° from [10−1], with a harmonic mean of 23.7."]}, "run_times": {"this_property": ["r²SCAN single point with band energies, 7 runs (12 atoms, 160 k-points): from 10 s (bands at 85 k-points) to 48 s (bands at 1,453 k-points) on 16 vCPUs (AMD EPYC), summing to 2.5 min.", "BoltzTraP2, band interpolation and Boltzmann transport, 4 runs (12 atoms, 3 bands): from 3 s (85 irreducible k-points) to 9 s (1,453 irreducible k-points) on 4 vCPUs (AMD EPYC), summing to 21 s.", "Together these used 41 vCPU-minutes."]}}